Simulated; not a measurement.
{"formula": "ErPtGa", "space_group": "Pnma", "property": "orbital make-up of the electronic states", "method": {"name": "r²SCAN, with Löwdin's projections of the states", "program": "our DFT code", "known_error": "In our tests on 61 crystals, our DFT code and VASP agreed within 0.05 eV on a centre and 1 point on a share nine times in ten, but another choice of orbitals often changes a share by 10 to 60% of itself, and typically moves a centre by 0.1 eV, or by 0.3 for an early metal's d and 0.7 for a metal's p."}, "notes": ["Our DFT code projects the states on free atoms' orbitals, made orthogonal by Löwdin's method, and our own script averages over energy, so counts and shares are approximate.", "A shell's centre is the mean energy of the middle 80% of its filled states, over all its element's atoms, and its marks are the means around their 10% and 90% points. Its count includes its share of the bonds, so a formally empty shell has one too.", "Energies are from the Fermi level, and states are counted down to −12 eV, or −17 for Er 5d, Ga 4s and Ga 4p. A shell may have gaps between its marks, so its centre is a mean and needn't be a level. Weight in a distant band can pull a mark far out, and the centre too.", "Densities of states are of both spins, and are converged to about 5%, except beside narrow peaks and in dips. Those at the Fermi level are averaged over about 0.1 eV, so beside a steep edge they take in its tail.", "The rest of the states lies in shells that aren't named, such as most elements' outer s, or in no orbital, as between the atoms. Most metals' empty p shells aren't projected on, so their neighbours' counts and shares take in part of that weight.", "The d shell of Er is wide enough to take in part of the neighbours' states, so its weight in the filled states and at the Fermi level can be too high.", "These states are calculated without spin–orbit coupling, which would split Pt 5d.", "The remaining notes are on the crystal's structure and ground state.", "Er is calculated as trivalent, with its 4f electrons held in the core, so their moment and levels are left out. Its PAW file is pslibrary's, regenerated with an added f projector that was set by agreement with VASP.", "The ground state's values with spin–orbit coupling are our DFT code's without it, plus the changes that VASP finds in r²SCAN, since our DFT code can't add it with our PAW files that hold 4f electrons in the core."], "caution": "The crystal's structure or ground state is in some doubt; see the notes after the results.", "structure": {"cell": {"a": 6.809, "b": 4.388, "c": 7.596}, "sites": [["Er", "4c", 0.0141, 0.25, 0.1995], ["Pt", "4c", 0.2754, 0.25, 0.9027], ["Ga", "4c", 0.1737, 0.25, 0.5758]], "relaxed_in": "r²SCAN", "starting_structure": "a calculated one from the Materials Project"}, "values": {"filled_shells": {"Er 5d": {"electrons_per_atom": 2.1, "centre_eV": -2.97, "lower_mark_eV": -6.8, "upper_mark_eV": -0.4}, "Pt 5d": {"electrons_per_atom": 8.9, "centre_eV": -3.77, "lower_mark_eV": -5.0, "upper_mark_eV": -2.5}, "Ga 4s": {"electrons_per_atom": 1.2, "centre_eV": -6.92, "lower_mark_eV": -8.9, "upper_mark_eV": -2.0}, "Ga 4p": {"electrons_per_atom": 2.3, "centre_eV": -3.06, "lower_mark_eV": -6.1, "upper_mark_eV": -0.4}}, "states_at_the_fermi_level_per_eV_per_atom": 0.46, "mean_states_per_eV_per_atom_in_ranges_from_the_fermi_level": {"−1.5 to 0 eV": 0.49, "−0.3 to 0 eV": 0.46, "0 to 0.3 eV": 0.49, "0 to 1.5 eV": 0.42}, "shares_at_the_fermi_level_percent": {"Er 5d": 37, "Ga 4p": 35, "Pt 5d": 14, "Ga 4s": 3, "the rest": 10}, "states_at_the_fermi_level_per_eV_per_atom_of_its_element": {"Er 5d": 0.51, "Pt 5d": 0.2, "Ga 4s": 0.042, "Ga 4p": 0.49}}, "ground_state": {"method": "r²SCAN", "program": "our DFT code", "energy_above_hull_meV_per_atom": 0, "magnetic_order_without_4f_moments": "none"}, "notes_on_the_results": {"notes": ["Within 1.5 eV of the Fermi level the density of states, per eV and atom and averaged over about 0.1 eV, is highest (0.61) at −0.75 eV. It stays above half of that from −1.43 to +1.43 eV. Within 1.5 eV of the Fermi level it is lowest (0.25) at the upper end of that range.", "The remaining notes are on the crystal's structure and ground state.", "Learned potentials relaxed some other structures of this formula and put them higher, and DFT didn't calculate them, so one may still be lower."]}, "run_times": {"this_property": ["Our DFT code, r²SCAN single point with density of states (12 atoms, 200 k-points, 1,350-point k-mesh for the density of states): 27 s on 16 vCPUs (AMD EPYC)."]}}